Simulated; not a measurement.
{"formula": "Ce3Ni2Si8", "space_group": "Cmmm", "property": "plasma frequency and Fermi velocity", "method": {"name": "r²SCAN", "program": "The DFT code and BoltzTraP2 26.3.1", "known_error": "In our tests on 28 metals, its plasma frequencies missed the measured ones by 13% in the median and were mostly too high, most of all in the magnets Fe and FeSn, at 1.7 and 2.6 times the measured."}, "notes": ["BoltzTraP2 interpolated the bands from 4140 irreducible k-points. The sums over the Fermi surface are at 300 K, without spin–orbit coupling. The plasma frequency is Drude's, unscreened. All electrons are taken to have one mean free path λ, which isn't calculated. Correlations that make electrons heavier are left out.", "These are the figures of the magnetic order that is given, and can change much with that order.", "Where Ce's 4f states lie at the Fermi level, their correlation can make the real velocity and plasma frequency far lower.", "The remaining notes are on the crystal's structure and ground state.", "r²SCAN leaves the 4f electron of trivalent Ce at the Fermi level, which can make an insulator a metal. A partly filled 4f shell has several states in r²SCAN, and a calculation can end in one that is up to 0.1 eV per atom above the lowest.", "r²SCAN can give a metal moments that are too large, or that the real one lacks, and can choose the wrong order."], "values": {"plasma_frequency_eV": 2.62, "rms_fermi_velocity_1e5_m_per_s": 3.1, "resistivity_times_mean_free_path_1e-16_ohm_m2": 26.5, "lowest_plasma_frequency_eV": 1.72, "highest_plasma_frequency_eV": 2.98, "resistivity_times_mean_free_path_along_best_axis_1e-16_ohm_m2": 21.1, "resistivity_times_mean_free_path_along_worst_axis_1e-16_ohm_m2": 45.4}, "structure": {"cell": {"a": 4.16, "b": 25.699, "c": 4.246}, "sites": [["Ce", "2a", 0, 0, 0], ["Ce", "4j", 0, 0.3134, 0.5], ["Ni", "4i", 0, 0.1321, 0], ["Si", "4i", 0, 0.2237, 0], ["Si", "4i", 0, 0.4053, 0], ["Si", "4j", 0, 0.0957, 0.5], ["Si", "4j", 0, 0.4539, 0.5]], "relaxed_in": "r²SCAN", "starting_structure": "a measured one from the Crystallography Open Database"}, "ground_state": {"method": "r²SCAN", "program": "dft", "energy_above_hull_meV_per_atom": 55, "magnetic_order": "antiferromagnetic"}, "notes_on_the_results": {"notes": ["The plasma frequency is 2.98 eV along a, 2.96 along c and 1.72 along b, with a root mean square of 2.62. On their own k-mesh, these sums have 0.48 states per eV and atom at the Fermi level.", "The resistivity times λ is 21.1 × 10⁻¹⁶ Ω m² along c, 22.9 along a and 45.4 along b, with a harmonic mean of 26.5."]}, "run_times": {"this_property": ["r²SCAN single point with band energies, 25 runs (26 atoms, 240 k-points, spin-polarised): from 24 min to 46 min (both of those: bands at 376 k-points) on 16 vCPUs (AMD EPYC), summing to 13 h.", "BoltzTraP2, band interpolation and Boltzmann transport, 5 runs (26 atoms, 28 bands): from 5 s (98 irreducible k-points) to 26 s (1,495 irreducible k-points) on 4 vCPUs (AMD EPYC), summing to 56 s.", "BoltzTraP2, band interpolation and Boltzmann transport (26 atoms, 28 bands, 4,140 irreducible k-points): 62 s on 32 vCPUs (AMD EPYC).", "Together these used 210 vCPU-hours."]}}